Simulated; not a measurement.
{"formula": "LuCd2", "space_group": "P6/mmm", "property": "electric field gradients and quadrupole couplings", "method": {"name": "r²SCAN", "program": "dft", "known_error": "In our tests on 74 crystals, 83 quadrupole couplings of various elements lay typically 10% from the measured ones, and within 25% four times in five, though small ones can be far off."}, "notes": ["The gradients are for atoms at rest. Vzz is the tensor's principal value of largest size. A coupling is the size of eQVzz/h, for the isotope's tabulated quadrupole moment Q (Stone, IAEA, INDC(NDS)-0833, 2021).", "Spin–orbit coupling is left out, which can move the gradients at and beside Lu. In our tests it moved some heavy elements' by next to nothing, and Bi's in Bi₂Se₃ by over half."], "caution": "Some of these results are doubtful; see the notes after them.", "structure": {"cell": {"a": 4.876, "c": 3.359}, "sites": [["Lu", "1a", 0, 0, 0], ["Cd", "2d", "1/3", "2/3", 0.5]], "relaxed_in": "r²SCAN", "starting_structure": "a calculated one from the Materials Project"}, "values": {"sites": {"Lu": {"Vzz_1e21_V_per_m2": -9.93, "asymmetry": 0.0, "Vzz_axis": "along c (towards a neighbouring Lu)", "isotope": "175Lu", "quadrupole_coupling_size_MHz": 838, "highest_NQR_line_MHz": 180}, "Cd": {"Vzz_1e21_V_per_m2": 12.8, "asymmetry": 0.0}}}, "ground_state": {"method": "r²SCAN", "program": "dft", "energy_above_hull_meV_per_atom": 0, "magnetic_order": "none"}, "notes_on_the_results": {"notes": ["At Cd, a coarser mesh of k-points may change the gradient by up to a quarter, or by 0.04 × 10²¹ V/m² where it is small."]}, "run_times": {"this_property": ["r²SCAN single point with electric field gradients (3 atoms, 17,457 k-points): 20 s on 16 vCPUs (Intel Xeon).", "r²SCAN single point with electric field gradients (3 atoms, 6,936 k-points): 21 s on 4 vCPUs (Intel Xeon).", "Together these used 6.7 vCPU-minutes."]}}